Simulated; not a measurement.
{"formula": "LuAl3", "space_group": "Pm-3m", "property": "surface energy and work function", "of": {"face": "(1 1 0)", "terminations": ["LuAl, with 2 Al at 1.47 Å beneath it as cut", "2 Al, with LuAl at 1.47 Å beneath it as cut"]}, "method": {"name": "r²SCAN on a slab", "program": "dft", "known_error": "In our r²SCAN tests, work functions were 0.2 eV too low on average and up to 0.7 (37 faces of 16 crystals), and five elements' mean surface energies within 21% of measurement; compounds' are untested."}, "notes": ["The surface stress is rough: in our test on one face of a metal, it went from 0.8 to 1.9 N/m with the mesh and the thickness.", "The cut breaks 24.5 Al–Al (2.94 Å) and 24.5 Lu–Al (2.94 Å) bonds per nm², for the two new faces together.", "The slab's two sides differ, so its energy and stress are their means, and any pair of numbers is in the order of the terminations.", "The slab is bare and stoichiometric. A learned potential (PET-OMat) chose its cut and starting positions, from which r²SCAN relaxed it, with its middle held. A reconstruction may have been missed, and no other thickness was tried."], "caution": "The crystal's structure or ground state is in some doubt; see the notes after the results.", "structure": {"cell": {"a": 4.159}, "sites": [["Lu", "1a", 0, 0, 0], ["Al", "3c", 0, 0.5, 0.5]], "relaxed_in": "r²SCAN", "starting_structure": "a calculated one from the Materials Project", "slab": {"atoms": 20, "thickness_A": 14.7, "surface_cell": {"a": 4.16, "b": 5.88, "gamma": 90.0}}}, "values": {"mean_surface_energy_J_per_m2": 1.56, "work_function_eV": [3.49, 4.09], "mean_tensile_surface_stress_averaged_over_directions_N_per_m": 1.1, "outer_atoms_move_out_from_slab_middle_A": [{"Lu": 0.07, "Al": 0.01}, {"Al": -0.1}]}, "ground_state": {"method": "r²SCAN", "program": "dft", "energy_above_hull_meV_per_atom": 0, "magnetic_order": "none"}, "notes_on_the_results": {"notes": ["Another cut of this face gives 1.55 J/m².", "The remaining notes are on the crystal's structure and ground state.", "Learned potentials relaxed some other structures of this formula and put them higher, and DFT didn't calculate them, so one may still be lower."]}, "run_times": {"this_property": ["The learned potential PET-OMat, first guess at the structure, which DFT may not use (4 atoms): 8 s on 4 vCPUs (AMD EPYC).", "The learned potential PET-OMat, screening and relaxations of candidate slabs, 3 runs (at most 112 atoms): from 19 s (1 face) to 1.8 min (8 faces) on 16 vCPUs, summing to 2.6 min.", "r²SCAN relaxation in a fixed cell, 4 runs (cell with vacuum): from 12 s (16 atoms, 81 k-points, 4 steps) to 43 s (40 atoms, 35 k-points, 5 steps) on 16 vCPUs (AMD EPYC), summing to 93 s.", "r²SCAN single point, 3 runs (cell with vacuum): from 13 s (24 atoms, 100 k-points) to 39 s (40 atoms, 70 k-points) on 16 vCPUs (AMD EPYC), summing to 72 s.", "r²SCAN single point, 5 runs: from 9 s (4 atoms, 2,704 k-points) to 36 s (8 atoms, 1,610 k-points) on 4 vCPUs (AMD EPYC), summing to 1.9 min.", "Together these used 94 vCPU-minutes.", "These runs were for 4 cuts of its faces together."]}}